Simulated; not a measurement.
{"formula": "Ba4Mg3Ag2", "space_group": "C2/m", "property": "orbital make-up of the electronic states", "method": {"name": "r²SCAN, with Löwdin's projections of the states", "program": "our DFT code", "known_error": "In our tests on 61 crystals, our DFT code and VASP agreed within 0.05 eV on a centre and 1 point on a share nine times in ten, but another choice of orbitals often changes a share by 10 to 60% of itself, and typically moves a centre by 0.1 eV, or by 0.3 for an early metal's d and 0.7 for a metal's p."}, "notes": ["Our DFT code projects the states on free atoms' orbitals, made orthogonal by Löwdin's method, and our own script averages over energy, so counts and shares are approximate.", "A shell's centre is the mean energy of the middle 80% of its filled states, over all its element's atoms, and its marks are the means around their 10% and 90% points. Its count includes its share of the bonds, so a formally empty shell has one too.", "Energies are from the Fermi level, and states are counted down to −12 eV, or −17 for Ba 5p. A shell may have gaps between its marks, so its centre is a mean and needn't be a level. Weight in a distant band can pull a mark far out, and the centre too.", "Densities of states are of both spins, and are converged to about 5%, except beside narrow peaks and in dips. Those at the Fermi level are averaged over about 0.1 eV, so beside a steep edge they take in its tail.", "The rest of the states lies in shells that aren't named, such as most elements' outer s, or in no orbital, as between the atoms. Most metals' empty p shells aren't projected on, so their neighbours' counts and shares take in part of that weight.", "The empty d shell of Ba is projected on for the shares, and not for the counts.", "The d shell of Ba is wide enough to take in part of the neighbours' states, so its weight at the Fermi level can be too high.", "These states are calculated without spin–orbit coupling, which would split Ba 5p."], "caution": "The crystal's structure or ground state is in some doubt; see the notes after the results.", "values": {"filled_shells": {"Ba 5p": {"electrons_per_atom": 6.0, "centre_eV": -14.46, "lower_mark_eV": -14.7, "upper_mark_eV": -14.3}, "Ag 4d": {"electrons_per_atom": 9.9, "centre_eV": -5.0, "lower_mark_eV": -5.2, "upper_mark_eV": -4.8}}, "states_at_the_fermi_level_per_eV_per_atom": 0.76, "mean_states_per_eV_per_atom_in_ranges_from_the_fermi_level": {"−1.5 to 0 eV": 0.6, "−0.3 to 0 eV": 0.85, "0 to 0.3 eV": 0.63, "0 to 1.5 eV": 0.95}, "shares_at_the_fermi_level_percent": {"Ba 5d": 61, "Ag 4d": 1, "the rest": 38}, "states_at_the_fermi_level_per_eV_per_atom_of_its_element": {"Ba 5d": 1.05, "Ag 4d": 0.03}}, "structure": {"cell": {"a": 18.726, "b": 4.546, "c": 8.577, "beta": 110.91}, "sites": [["Ba", "4i", 0.2295, 0, 0.1917], ["Ba", "4i", 0.423, 0, 0.6245], ["Mg", "2a", 0, 0, 0], ["Mg", "4i", 0.0936, 0, 0.7516], ["Ag", "4i", 0.4087, 0, 0.0468]], "relaxed_in": "r²SCAN", "starting_structure": "a calculated one from the Alexandria database"}, "ground_state": {"method": "r²SCAN", "program": "our DFT code", "energy_above_hull_meV_per_atom": 41, "magnetic_order": "ferrimagnetic", "kind_of_order_is_decided_in_this_method": false}, "notes_on_the_results": {"notes": ["Within 1.5 eV of the Fermi level the density of states, per eV and atom and averaged over about 0.1 eV, is highest (1.20) at +0.90 eV. Within 1.5 eV of the Fermi level it is lowest (0.36) at the lower end of that range.", "The remaining notes are on the crystal's structure and ground state.", "The magnetic order is undecided, since a rougher run with opposed spins, which are slight within the atomic spheres, ended near or below parallel spins and wasn't followed up. DFT often gives a metal weak moments that the real one lacks, so this one's may not be real."]}, "run_times": {"this_property": ["Our DFT code, r²SCAN single point with density of states, 6 runs (9 atoms, 1,800-point k-mesh for the density of states, spin-polarised): from 7.2 min (320 k-points) to 24 min (1,008 k-points) on 16 vCPUs (AMD EPYC), summing to 93 min.", "Our DFT code, r²SCAN single point with density of states, 2 runs (9 atoms, 1,008 k-points, 1,800-point k-mesh for the density of states, spin-polarised): 49 to 53 min each on 32 vCPUs (AMD EPYC).", "Our DFT code, r²SCAN single point with density of states, with its SCF unconverged, 2 runs (9 atoms, 1,008 k-points, 1,800-point k-mesh for the density of states, spin-polarised): 17 to 18 min each on 16 vCPUs (AMD EPYC).", "Together these used 88 vCPU-hours.", "Of these, the runs added for the analysis of the shells (methods run: r²SCAN) used 44 vCPU-hours.", "Of these, the runs added for the analysis of the Fermi level (methods run: r²SCAN) used 44 vCPU-hours.", "A calculation may also rest on runs that weren't added for it."]}}